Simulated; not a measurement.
{"fragment": "CO", "formula": "CO", "face": "Ir(211)", "about": "Part of a network of reactions for the thermal atomic layer deposition of Ir on itself. The slab was cut from the crystal at rev-vdW-DF2's lattice (a = 3.859 Å), and is 8.5 Å thick, with its lowest 50% of atoms held. It has (111) terraces three atoms wide, between (100) steps. In rev-vdW-DF2's tests of this slab with Cl, CO and an adatom, a finer k-mesh than the energies' moved an energy of adsorption by up to 0.008 eV (0.4%), a wider cell (where the site was the same) by 0.009 eV (0.5%), and more held layers by 0.02 eV (1.2%), where the percentages are of those energies' mean size.", "method": "Plane-wave PAW DFT. rev-vdW-DF2 made the structures and vibrations, from starts that learned potentials proposed, and r²SCAN+rVV10, optB88-vdW and RPBE are single points on those structures. optB88-vdW is close kin to rev-vdW-DF2, so their agreement shows little, and RPBE has no dispersion, so it binds large fragments too weakly. A star marks what is adsorbed. Each fragment is alone in its cell on a clean face, where a film that grows is crowded and rough. Energies are electronic, with no zero-point energy unless they say so. The slab is Ir72, with its lowest 36 atoms held, in a cell of 1.09 nm² by 25 Å, with a dipole correction. Its k-mesh is 2×2 shifted for structures and 3×3 shifted for energies, which are extrapolated from a Gaussian smearing of 0.2 eV. Each energy had a search for lower electronic states. rev-vdW-DF2's also tested for a magnet, and the other methods have spin only where it found one. Free molecules and solids were relaxed in rev-vdW-DF2 too, in cells and meshes of their own, and each method has one cutoff for them and the slab. Atoms count as bonded within 1.22 times the sum of their covalent radii plus 0.1 Å, and hollows of different stacking aren't told apart. Wavenumbers are with the slab held still, so by the reduced mass the stretch of a bond to one of its atoms is too low, by up to about half where that atom is much the lighter.", "search": "The learned potential PET-MAD relaxed 40 starts, which were made by docking it at random sites. It then tried 16 changes to the lowest. Another learned potential relaxed 48 more starts. DFT relaxed 4 of the proposed structures.", "known_errors": ["Against 9 binding energies of H, O and small molecules on Ru, Rh and Ir, derived from measurements, the mean absolute error was 0.33 eV (29% of the mean size) in rev-vdW-DF2, 0.49 (43%) in r²SCAN+rVV10, 0.33 (29%) in optB88-vdW and 0.29 (25%) in RPBE. In rev-vdW-DF2, all of them were too strong. RPBE's error is mostly that of NH₃ and two alkanes, which it binds too weakly or not at all. In rev-vdW-DF2, 7 differences between them of over 0.2 eV (0.61 on average) were 25% off, and 100% had the right sign. So rev-vdW-DF2 missed our pass mark (0.2 eV and 25%, with differences under 50% off and 85% right in sign). Trends between faces are barely tested. No measured case had a halogen, a precursor or a large ligand, or was on Mo or a compound.", "A random 75 early fragments were searched again, about three times as hard and from another seed. In rev-vdW-DF2 that found a state over 0.1 eV lower (3% of a mean formation energy) in 6 of them, by at most 0.8 eV. The larger ones among them had had about 50 to 65 starts on PET-MAD, where later ones have 112."], "adsorption_energy_eV": {"reaction": "CO(g) → CO*", "rev-vdW-DF2": -2.45, "r²SCAN+rVV10": -2.71, "optB88-vdW": -2.4, "RPBE": -2.14, "range": "0.57 eV, 24% of their mean size (0.31 eV without RPBE)", "signs": "agree"}, "formation_energy_eV": {"reaction": "CH4(g) + H2O(g) → CO* + 3 H2(g)", "rev-vdW-DF2": 0.3, "r²SCAN+rVV10": 0.36, "optB88-vdW": 0.23, "RPBE": 0.58, "range": "0.35 eV, 95% of their mean size (0.13 eV without RPBE)", "signs": "agree"}, "desorption": {"about": "Whole, by detailed balance with an ideal gas, assuming that every collision sticks with no barrier, on 15 sites a nm². It may react sooner. The adsorbate's atoms vibrate harmonically on a rigid slab, with imaginary modes and those under 50 cm⁻¹ raised to that, which understates the entropy of what is loosely bound.", "°C": [200, 300, 400], "rev-vdW-DF2_zero_point_change_on_adsorbing_eV": 0.08, "free_energy_of_adsorption_at_10_Pa_eV": {"rev-vdW-DF2": [-1.31, -1.08, -0.85], "r²SCAN+rVV10": [-1.56, -1.34, -1.11], "optB88-vdW": [-1.25, -1.02, -0.8], "RPBE": [-0.99, -0.77, -0.54]}, "log10_rate_constant_per_s": {"rev-vdW-DF2": [-9.7, -5.3, -2.3], "r²SCAN+rVV10": [-12.5, -7.6, -4.2], "optB88-vdW": [-9.1, -4.8, -1.9], "RPBE": [-6.4, -2.6, 0.1], "range": [6.1, 5.0, 4.3], "range_without_RPBE": [3.4, 2.8, 2.3]}}, "in_rev-vdW-DF2": {"bonded": "C to 1 Ir", "bonds_to_the_slab_Å": {"C1–Ir(s)": [1.86]}, "own_bonds_Å": {"C1–O2": 1.16}, "bader_charge_e": -0.16, "bader_charges_e": {"C1": 0.93, "O2": -1.09}, "work_function_eV": {"clean": 5.53, "with_it": 5.73}, "d_band_centre_of_the_bonded_atoms_when_clean_eV": -1.9, "largest_move_of_a_slab_atom_Å": 0.1, "wavenumbers_cm-1": "44 50 410 423 481 1982", "poses_and_their_eV_above_it_on_the_structures_mesh": [["C to 1 Ir", 0.0], ["C to 2 Ir", 0.15], ["C to 2 Ir", 0.4]], "structure_Å": "C1 0.00 0.00 1.94; O2 0.10 0.12 3.09; Ir(s) -0.14 -0.16 0.10"}, "run_times": ["a search for a fragment's poses with the learned potential PET-MAD (74 atoms): 159 s on 16 vCPUs (AMD EPYC).", "relaxations with a learned potential, and not DFT (74 atoms): 8 s on one shared H100.", "rev-vdW-DF2 relaxation of a slab, 5 runs (72 to 74 atoms): 37 to 102 s each on 16 vCPUs (AMD EPYC).", "rev-vdW-DF2 single point on a slab, with a search for lower electronic states, 3 runs (72 to 74 atoms): 23 to 382 s each on 16 vCPUs (AMD EPYC).", "r²SCAN+rVV10 single point on a slab, with a search for lower electronic states, 2 runs (72 to 74 atoms): 120 to 196 s each on 16 vCPUs (AMD EPYC).", "optB88-vdW single point on a slab, with a search for lower electronic states, 2 runs (72 to 74 atoms): 48 to 51 s each on 16 vCPUs (AMD EPYC).", "RPBE single point on a slab, with a search for lower electronic states, 2 runs (72 to 74 atoms): 37 to 49 s each on 16 vCPUs (AMD EPYC).", "rev-vdW-DF2 force constants of an adsorbate by finite differences in the DFT code (74 atoms): 270 s on 16 vCPUs (AMD EPYC)."]}